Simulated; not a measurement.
{"formula": "AgCdRhF6", "space_group": "P4_2nm", "property": "spin–orbit splittings at the band edges", "method": {"name": "r²SCAN with spin–orbit coupling", "program": "dft", "known_error": "In our tests on 11 semiconductors with no atom heavier than tellurium, r²SCAN's split-off energies were typically 5% under the measured ones (in Carrier and Wei, arXiv:cond-mat/0403409), while its gaps are usually too narrow, and its spin splittings have had only one test against measurement (Sakano et al., arXiv:1205.3005)."}, "notes": ["The bands, and so the gap, were made self-consistent with spin–orbit coupling, with no atom moved.", "Coordinates of k are in the reciprocal axes of the conventional cell.", "The remaining notes are on the crystal's structure and ground state.", "r²SCAN puts Cu's and Ag's filled d levels too high, so such a compound's gap is typically 1 to 2 eV too narrow, and can close."], "structure": {"cell": {"a": 5.074, "c": 10.223}, "sites": [["Ag", "2a", 0, 0, 0], ["Cd", "2a", 0, 0, 0.3282], ["Rh", "2a", 0, 0, 0.6646], ["F", "4c", 0.176, 0.176, 0.5144], ["F", "4c", 0.1911, 0.1911, 0.8068], ["F", "4c", 0.2227, 0.2227, 0.1725]], "relaxed_in": "r²SCAN", "starting_structure": "a calculated one from the Alexandria database"}, "values": {"r²SCAN_gap_without_the_coupling_eV": 1.74, "r²SCAN_gap_with_the_coupling_eV": 1.71, "valence_top_at": "near k = (0.19, 0.19, 0)", "conduction_bottom_at": "A", "valence_spin_splitting_meV": 22, "conduction_spin_splitting_meV": 0, "conduction_spin_splitting_coefficient_α_eV_Å": "under 0.05"}, "ground_state": {"method": "r²SCAN", "program": "dft", "energy_above_hull_meV_per_atom": 34, "magnetic_order": "none"}, "notes_on_the_results": {"notes": ["Without the coupling, neither edge is a threefold level that lies clear of the other bands, so no split-off energy is given.", "Spins at the valence edge: the band's two branches lie 22 meV apart. The edge is a valley away from the k-points at which time reversal makes them meet, so it has no linear coefficient.", "Spins at the conduction edge: the band's two branches lie within 1 meV of each other. Near A they have no splitting that is linear in k, or one with a coefficient under 0.05 eV Å. The fit gives about 0.024, which is too small to be resolved here."]}, "run_times": {"this_property": ["r²SCAN+SOC single point with band energies (18 atoms, 75 k-points, with a search for the band edges over many further k-points): 28 s on 16 vCPUs (AMD EPYC)."]}}